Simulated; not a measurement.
{"formula": "V2O3", "space_group": "C2/c", "property": "a calculation that gave no result", "of": {"calculation": "a core-hole calculation", "settings": {"element": "V", "functional": "hse06"}}, "method": {"name": "a core-hole calculation in HSE06, for the crystal as relaxed in r²SCAN+U (U = 1 eV on V)", "program": "dft"}, "notes": ["The remaining notes are on the crystal's structure and ground state.", "In our tests on oxides, the gap in r²SCAN with a U missed measured ones by 0.5 eV on average, and was about as often too wide as too narrow.", "r²SCAN+U can choose the wrong magnetic order, or give one to a crystal that really has none.", "With a U, an order of the d orbitals can distort a crystal far more than it really does."], "caution": "The crystal's structure or ground state is in some doubt; see the notes after the results.", "structure": {"cell": {"a": 8.631, "b": 5.074, "c": 5.545, "beta": 123.34}, "sites": [["V", "8f", 0.0955, 0.2469, 0.0482], ["O", "4e", 0, 0.0697, 0.25], ["O", "8f", 0.1527, 0.4001, 0.7579]], "relaxed_in": "r²SCAN+U (U = 1 eV on V)", "starting_structure": "a measured one from the Crystallography Open Database"}, "ground_state": {"method": "r²SCAN+U", "program": "dft", "energy_above_hull_meV_per_atom": 0, "magnetic_order": "antiferromagnetic", "kind_of_order_is_decided_in_this_method": false}, "notes_on_the_results": {"notes": ["The supercell needed more memory than a run is given here.", "The remaining notes are on the crystal's structure and ground state.", "The crystal's relaxation began in space group R-3c with 10 atoms in the primitive cell, and didn't keep that symmetry.", "The magnetic order is undecided, since the states that were compared may fill their orbitals differently.", "Against the structure on which the magnetic orders were first compared, the lowest one's relaxation strains the crystal by up to 2.5% and shifts atoms by up to 0.07 Å."]}, "run_times": {"this_calculation": ["HSE06 single point (20 atoms, 32 k-points, spin-polarised): 3.1 min on 16 vCPUs (AMD EPYC).", "PBEsol+U DFPT permittivity and Born charges with their ground state (20 atoms, 160 k-points, 640-point k-mesh for the field's response in a reduced basis, spin-polarised): 7.4 min on 32 vCPUs (AMD EPYC).", "pydefect, image-charge correction: 3 s on 4 vCPUs (AMD EPYC).", "HSE06 ΔSCF core-level binding energy from a ground state and a core-hole run, out of memory (80 atoms, 2×2×2 k-mesh, spin-polarised): 11 s on 32 vCPUs (AMD EPYC).", "Together these used 4.9 vCPU-hours."]}}